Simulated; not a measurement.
{"formula": "Sm2Ru3Ge5", "space_group": "Ibam", "property": "optical response and colour of a metal", "method": {"name": "r²SCAN", "program": "our DFT code", "known_error": "In our tests on 21 metals, its reflectance near 633 nm missed the measured one by 4 percentage points in the median, but by 19 to 28 in copper, TiN and AuAl₂, and in an earlier test by 38 in VN."}, "notes": ["The spectrum is that of independent particles, without local fields or spin–orbit coupling. The free electrons' damping isn't calculated, but taken as 0.1 eV. The transitions between bands are smeared by 0.1 eV, and their lifetimes, which would smooth peaks and dips, are left out.", "A reflectance is a flat surface's at normal incidence, and the colour is that of its mirror reflection in daylight. They and ε are means over polarisations. The film is free-standing and has that mean ε, and the sunlight is AM1.5G. The sphere is far smaller than the wavelength, and a value for a range is a mean over photon energy. The dip is the lowest clear local minimum from 390 to 750 nm, and its place is only rough.", "The 4f electrons of Sm are held in the core, so every transition from or to them is missing.", "The lowest plasmon is taken as the first energy at which ε₁ rises through zero with an ε₂ under 2, or under 5 if that zero is sharp. The strongest peak of energy loss can lie far higher. Over 8 eV ε₁ often grazes zero, so the plasmon can be many eV wide, and another zero could have counted. Its energy hasn't been tested against measurement.", "The remaining notes are on the crystal's structure and ground state.", "Sm is calculated as trivalent, with its 4f electrons held in the core, so their moment and levels are left out. Its PAW file is pslibrary's, regenerated with an added f projector that was set by agreement with VASP."], "caution": "The crystal's structure or ground state is in some doubt; see the notes after the results.", "structure": {"cell": {"a": 9.889, "b": 12.436, "c": 5.812}, "sites": [["Sm", "8j", 0.2314, 0.3629, 0], ["Ru", "4a", 0, 0, 0.25], ["Ru", "8j", 0.093, 0.6462, 0], ["Ge", "4b", 0.5, 0, 0.25], ["Ge", "8g", 0, 0.2093, 0.25], ["Ge", "8j", 0.1719, 0.0904, 0]], "relaxed_in": "r²SCAN", "starting_structure": "a calculated one from the Materials Project"}, "values": {"unscreened_plasma_energy_of_free_electrons_eV": 1.54, "least_unscreened_plasma_energy_over_polarisations_eV": 0.92, "polarisation_of_plasmon_and_onset": "along c", "lowest_plasmon_eV": 17.74, "interband_onset_eV": null, "reflectance_percent": {"450 nm": 42, "550 nm": 45, "633 nm": 44, "650 nm": 44}, "permittivity_at_633_nm": {"ε1": 9.7, "ε2": 16}, "dip_in_reflectance": {"wavelength_nm": 440, "reflectance_percent": 42}, "interband_ε2": {"0.5 eV": 35, "0.75 eV": 34, "1 eV": 27, "1.25 eV": 22, "1.5 eV": 18, "2 eV": 16, "3 eV": 14, "5 eV": 11}, "colour_CIELAB": {"L*": 73, "a*": -2, "b*": 2, "C*": 3}, "sunlight_absorbed_by_an_opaque_piece_percent": 52, "daylight_through_a_10_nm_film_percent": 26, "width_of_hyperbolic_range_eV": 0.0, "absorption_of_a_small_sphere_in_water_um2_per_um3": {"400 to 700 nm": 11, "700 to 1350 nm": 5.1}, "mean_interband_ε2_from_800_to_2500_nm": 27}, "ground_state": {"method": "r²SCAN", "program": "our DFT code", "energy_above_hull_meV_per_atom": 0, "magnetic_order_without_4f_moments": "none"}, "notes_on_the_results": {"notes": ["The free electrons' plasma energy is 1.54 eV (1.5 along a, 0.9 along b and 2.0 along c). The plasmon is given for light polarised along c, where the crystal conducts best. That polarisation's ε₁ first rises through zero at 0.40 eV, but with an ε₂ of 48 that is too damped to count as a plasmon. The lowest zero that is sharp, or has little loss, is the plasmon at 17.74 eV.", "For light polarised along c, the ε₂ of the transitions between bands is already over 1 at 0.3 eV, the lowest energy that is looked at, so no onset is given. A clear window, in which it stays under 1 just above the plasmon, is looked for only where the plasmon lies under 5 eV.", "At 633 nm, depending on the polarisation, it reflects 43% along a, 49% along b and 40% along c, a contrast of 9 points.", "The absorption of a small sphere of it in water has no strong, clear peak between 0.5 and 5 eV, but rises to 43 μm² per μm³ by 5 eV. The sphere's plasmon needs ε₁ near −3.5 and a small ε₂.", "From 4.71 eV to 5.75 eV, ε₁ is negative for one polarisation and positive for another, and that is the widest of several such stretches. But to count as hyperbolic it has to be larger in size than ε₂ in both, and no such range is 0.05 eV wide. Within that stretch it comes nearest at 5.00 eV, where ε is 1.2 + 11i along a, −1.4 + 12i along b and 0.03 + 12i along c.", "The remaining notes are on the crystal's structure and ground state.", "Learned potentials relaxed some other structures of this formula and put them higher, and DFT didn't calculate them, so one may still be lower."]}, "run_times": {"this_property": ["Our DFT code, r²SCAN single point with independent-particle optics (20 atoms, 192 k-points, 96-point k-mesh for the optics, 296 bands, k·p interpolation between the k-points): 1.9 min on 16 vCPUs (AMD EPYC)."]}}